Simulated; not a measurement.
{"formula": "Cs3SbS4", "space_group": "Pnma", "property": "infrared spectrum", "method": {"name": "r²SCAN+rVV10, from the harmonic vibrations at Γ and the Born charges, with the response to a field in r²SCAN", "program": "dft", "known_error": "In our tests of r²SCAN on 200 measured infrared and Raman lines of 41 crystals, half of the frequencies were within 1.6% and nine in ten within 7%, soft ones worst, but no intensity was compared with a measurement."}, "notes": ["By symmetry, the optical modes are 14Ag + 10B1g + 14B2g + 10B3g, seen in Raman spectra alone; 13B1u + 9B2u + 13B3u, seen in infrared spectra alone; and 10Au, seen in neither.", "Only a few kinds of bond are examined in naming a mode's motion, so it may also stretch others.", "The lines are at their harmonic, transverse frequencies. Stability away from Γ wasn't calculated. Intensities are areas, averaged over directions and for a mole of the formula as it's written. A relative one has the largest as 100, and is null where symmetry forbids the line. Brackets give the direction of the field that is absorbed. Only the main shares of the kinetic energy are given.", "The values leave out spin–orbit coupling.", "The remaining notes are on the crystal's structure and ground state.", "The gap in r²SCAN+rVV10 is typically 20 to 30% too narrow, by our tests."], "caution": "The crystal's structure or ground state is in some doubt; see the notes after the results.", "values": {"infrared_active_lines": 35, "strongest_line_cm-1": 380, "its_intensity_km_per_mol": 290, "total_intensity_km_per_mol": 1395, "highest_polar_longitudinal_frequency_cm-1": 400, "lines": [{"frequency_cm-1": 20, "symmetry": "B3g", "relative_intensity": null, "raman_active": true, "kinetic_energy": "Cs 81%"}, {"frequency_cm-1": 26, "symmetry": "B1g", "relative_intensity": null, "raman_active": true, "kinetic_energy": "Cs 88%"}, {"frequency_cm-1": 29, "symmetry": "Au", "relative_intensity": null, "raman_active": false, "kinetic_energy": "Cs 92%"}, {"frequency_cm-1": 33, "symmetry": "B1u (∥ c)", "relative_intensity": 0, "raman_active": false, "kinetic_energy": "Cs 64%, Sb 20%, S 16%"}, {"frequency_cm-1": 34, "symmetry": "B2u (∥ b)", "relative_intensity": 5, "raman_active": false, "kinetic_energy": "Cs 85%"}, {"frequency_cm-1": 37, "symmetry": "Au", "relative_intensity": null, "raman_active": false, "kinetic_energy": "Cs 79%, S 17%"}, {"frequency_cm-1": 38, "symmetry": "B2g", "relative_intensity": null, "raman_active": true, "kinetic_energy": "Cs 73%, Sb 15%"}, {"frequency_cm-1": 39, "symmetry": "Ag", "relative_intensity": null, "raman_active": true, "kinetic_energy": "Cs 74%, S 17%"}, {"frequency_cm-1": 39, "symmetry": "Ag", "relative_intensity": null, "raman_active": true, "kinetic_energy": "Cs 79%"}, {"frequency_cm-1": 40, "symmetry": "Au", "relative_intensity": null, "raman_active": false, "kinetic_energy": "Cs 51%, S 27%, Sb 21%"}, {"frequency_cm-1": 40, "symmetry": "B3g", "relative_intensity": null, "raman_active": true, "kinetic_energy": "Cs 75%, S 17%"}, {"frequency_cm-1": 40, "symmetry": "B3u (∥ a)", "relative_intensity": 0, "raman_active": false, "kinetic_energy": "Cs 95%"}, {"frequency_cm-1": 45, "symmetry": "B2g", "relative_intensity": null, "raman_active": true, "kinetic_energy": "Cs 62%, Sb 20%, S 18%"}, {"frequency_cm-1": 46, "symmetry": "B2u (∥ b)", "relative_intensity": 0, "raman_active": false, "kinetic_energy": "Cs 83%, S 17%"}, {"frequency_cm-1": 46, "symmetry": "Ag", "relative_intensity": null, "raman_active": true, "kinetic_energy": "Cs 72%, Sb 15%"}, {"frequency_cm-1": 49, "symmetry": "B1g", "relative_intensity": null, "raman_active": true, "kinetic_energy": "Cs 91%"}, {"frequency_cm-1": 49, "symmetry": "B3u (∥ a)", "relative_intensity": 0, "raman_active": false, "kinetic_energy": "Cs 85%"}, {"frequency_cm-1": 50, "symmetry": "B1u (∥ c)", "relative_intensity": 0, "raman_active": false, "kinetic_energy": "Cs 86%"}, {"frequency_cm-1": 51, "symmetry": "Ag", "relative_intensity": null, "raman_active": true, "kinetic_energy": "Cs 86%"}, {"frequency_cm-1": 52, "symmetry": "B3u (∥ a)", "relative_intensity": 0, "raman_active": false, "kinetic_energy": "Cs 79%"}, {"frequency_cm-1": 53, "symmetry": "B2u (∥ b)", "relative_intensity": 2, "raman_active": false, "kinetic_energy": "Cs 89%"}, {"frequency_cm-1": 55, "symmetry": "Au", "relative_intensity": null, "raman_active": false, "kinetic_energy": "Cs 86%"}, {"frequency_cm-1": 55, "symmetry": "B3g", "relative_intensity": null, "raman_active": true, "kinetic_energy": "Cs 72%, S 17%"}, {"frequency_cm-1": 56, "symmetry": "B2g", "relative_intensity": null, "raman_active": true, "kinetic_energy": "Cs 83%"}, {"frequency_cm-1": 57, "symmetry": "B1g", "relative_intensity": null, "raman_active": true, "kinetic_energy": "Cs 93%"}, {"frequency_cm-1": 58, "symmetry": "B1g", "relative_intensity": null, "raman_active": true, "kinetic_energy": "Cs 91%"}, {"frequency_cm-1": 59, "symmetry": "B1u (∥ c)", "relative_intensity": 0, "raman_active": false, "kinetic_energy": "Cs 92%"}, {"frequency_cm-1": 60, "symmetry": "B2g", "relative_intensity": null, "raman_active": true, "kinetic_energy": "Cs 97%"}, {"frequency_cm-1": 61, "symmetry": "Ag", "relative_intensity": null, "raman_active": true, "kinetic_energy": "Cs 77%"}, {"frequency_cm-1": 63, "symmetry": "B3g", "relative_intensity": null, "raman_active": true, "kinetic_energy": "Cs 92%"}, {"frequency_cm-1": 64, "symmetry": "B1g", "relative_intensity": null, "raman_active": true, "kinetic_energy": "S 45%, Sb 43%", "motion": "shifts SbS₄ groups"}, {"frequency_cm-1": 66, "symmetry": "B2g", "relative_intensity": null, "raman_active": true, "kinetic_energy": "Cs 92%"}, {"frequency_cm-1": 70, "symmetry": "B1u (∥ c)", "relative_intensity": 1, "raman_active": false, "kinetic_energy": "Cs 92%"}, {"frequency_cm-1": 72, "symmetry": "B2u (∥ b)", "relative_intensity": 9, "raman_active": false, "kinetic_energy": "Cs 47%, S 38%, Sb 15%"}, {"frequency_cm-1": 73, "symmetry": "Au", "relative_intensity": null, "raman_active": false, "kinetic_energy": "Cs 56%, S 33%"}, {"frequency_cm-1": 74, "symmetry": "B3g", "relative_intensity": null, "raman_active": true, "kinetic_energy": "Cs 54%, S 27%, Sb 19%"}, {"frequency_cm-1": 76, "symmetry": "B3u (∥ a)", "relative_intensity": 2, "raman_active": false, "kinetic_energy": "Cs 62%, Sb 21%, S 17%"}, {"frequency_cm-1": 79, "symmetry": "B3u (∥ a)", "relative_intensity": 0, "raman_active": false, "kinetic_energy": "Cs 58%, Sb 23%, S 19%"}, {"frequency_cm-1": 81, "symmetry": "B2g", "relative_intensity": null, "raman_active": true, "kinetic_energy": "Cs 40%, Sb 34%, S 26%", "motion": "shifts SbS₄ groups"}, {"frequency_cm-1": 81, "symmetry": "B1u (∥ c)", "relative_intensity": 23, "raman_active": false, "kinetic_energy": "Cs 37%, Sb 34%, S 28%", "motion": "shifts SbS₄ groups"}, {"frequency_cm-1": 83, "symmetry": "B2g", "relative_intensity": null, "raman_active": true, "kinetic_energy": "Cs 39%, Sb 33%, S 28%", "motion": "shifts SbS₄ groups"}, {"frequency_cm-1": 84, "symmetry": "Ag", "relative_intensity": null, "raman_active": true, "kinetic_energy": "Cs 37%, Sb 35%, S 28%", "motion": "shifts SbS₄ groups"}, {"frequency_cm-1": 84, "symmetry": "B1u (∥ c)", "relative_intensity": 2, "raman_active": false, "kinetic_energy": "Cs 46%, S 29%, Sb 25%"}, {"frequency_cm-1": 85, "symmetry": "Ag", "relative_intensity": null, "raman_active": true, "kinetic_energy": "Cs 53%, S 26%, Sb 20%"}, {"frequency_cm-1": 85, "symmetry": "B3u (∥ a)", "relative_intensity": 21, "raman_active": false, "kinetic_energy": "Cs 43%, Sb 33%, S 24%"}, {"frequency_cm-1": 99, "symmetry": "Au", "relative_intensity": null, "raman_active": false, "kinetic_energy": "S 83%", "motion": "turns SbS₄ groups"}, {"frequency_cm-1": 100, "symmetry": "B1g", "relative_intensity": null, "raman_active": true, "kinetic_energy": "S 75%", "motion": "turns SbS₄ groups"}, {"frequency_cm-1": 100, "symmetry": "B3g", "relative_intensity": null, "raman_active": true, "kinetic_energy": "S 73%", "motion": "turns SbS₄ groups"}, {"frequency_cm-1": 104, "symmetry": "B2u (∥ b)", "relative_intensity": 1, "raman_active": false, "kinetic_energy": "S 83%", "motion": "turns SbS₄ groups"}, {"frequency_cm-1": 104, "symmetry": "B3g", "relative_intensity": null, "raman_active": true, "kinetic_energy": "S 93%", "motion": "turns SbS₄ groups"}, {"frequency_cm-1": 106, "symmetry": "B2u (∥ b)", "relative_intensity": 5, "raman_active": false, "kinetic_energy": "S 71%, Cs 19%", "motion": "turns SbS₄ groups"}, {"frequency_cm-1": 106, "symmetry": "B1g", "relative_intensity": null, "raman_active": true, "kinetic_energy": "S 90%", "motion": "turns SbS₄ groups"}, {"frequency_cm-1": 107, "symmetry": "B2g", "relative_intensity": null, "raman_active": true, "kinetic_energy": "S 90%", "motion": "turns SbS₄ groups"}, {"frequency_cm-1": 111, "symmetry": "B1u (∥ c)", "relative_intensity": 1, "raman_active": false, "kinetic_energy": "S 79%, Cs 18%", "motion": "turns SbS₄ groups"}, {"frequency_cm-1": 111, "symmetry": "Ag", "relative_intensity": null, "raman_active": true, "kinetic_energy": "S 82%", "motion": "turns SbS₄ groups"}, {"frequency_cm-1": 112, "symmetry": "B3u (∥ a)", "relative_intensity": 0, "raman_active": false, "kinetic_energy": "S 85%", "motion": "turns SbS₄ groups"}, {"frequency_cm-1": 112, "symmetry": "Au", "relative_intensity": null, "raman_active": false, "kinetic_energy": "S 70%, Cs 24%", "motion": "turns SbS₄ groups"}, {"frequency_cm-1": 153, "symmetry": "B3u (∥ a)", "relative_intensity": 3, "raman_active": false, "kinetic_energy": "S 95%", "motion": "bends SbS₄ groups"}, {"frequency_cm-1": 153, "symmetry": "B2g", "relative_intensity": null, "raman_active": true, "kinetic_energy": "S 93%", "motion": "bends SbS₄ groups"}, {"frequency_cm-1": 153, "symmetry": "Ag", "relative_intensity": null, "raman_active": true, "kinetic_energy": "S 93%", "motion": "bends SbS₄ groups"}, {"frequency_cm-1": 154, "symmetry": "B1u (∥ c)", "relative_intensity": 1, "raman_active": false, "kinetic_energy": "S 93%", "motion": "bends SbS₄ groups"}, {"frequency_cm-1": 158, "symmetry": "B1g", "relative_intensity": null, "raman_active": true, "kinetic_energy": "S 95%", "motion": "bends SbS₄ groups"}, {"frequency_cm-1": 159, "symmetry": "Au", "relative_intensity": null, "raman_active": false, "kinetic_energy": "S 97%", "motion": "bends SbS₄ groups"}, {"frequency_cm-1": 161, "symmetry": "B2u (∥ b)", "relative_intensity": 4, "raman_active": false, "kinetic_energy": "S 99%", "motion": "bends SbS₄ groups"}, {"frequency_cm-1": 163, "symmetry": "B3g", "relative_intensity": null, "raman_active": true, "kinetic_energy": "S 97%", "motion": "bends SbS₄ groups"}, {"frequency_cm-1": 169, "symmetry": "B2g", "relative_intensity": null, "raman_active": true, "kinetic_energy": "S 78%, Sb 22%", "motion": "bends SbS₄ groups"}, {"frequency_cm-1": 170, "symmetry": "B1u (∥ c)", "relative_intensity": 31, "raman_active": false, "kinetic_energy": "S 78%, Sb 21%", "motion": "bends SbS₄ groups"}, {"frequency_cm-1": 170, "symmetry": "Ag", "relative_intensity": null, "raman_active": true, "kinetic_energy": "S 79%, Sb 20%", "motion": "bends SbS₄ groups"}, {"frequency_cm-1": 176, "symmetry": "B3u (∥ a)", "relative_intensity": 36, "raman_active": false, "kinetic_energy": "S 83%", "motion": "bends SbS₄ groups"}, {"frequency_cm-1": 176, "symmetry": "Ag", "relative_intensity": null, "raman_active": true, "kinetic_energy": "S 83%, Sb 16%", "motion": "bends SbS₄ groups"}, {"frequency_cm-1": 177, "symmetry": "B3u (∥ a)", "relative_intensity": 0, "raman_active": false, "kinetic_energy": "S 83%, Sb 16%", "motion": "bends SbS₄ groups"}, {"frequency_cm-1": 179, "symmetry": "Au", "relative_intensity": null, "raman_active": false, "kinetic_energy": "S 83%, Sb 16%", "motion": "bends SbS₄ groups"}, {"frequency_cm-1": 180, "symmetry": "B2u (∥ b)", "relative_intensity": 39, "raman_active": false, "kinetic_energy": "S 83%, Sb 15%", "motion": "bends SbS₄ groups"}, {"frequency_cm-1": 181, "symmetry": "B1u (∥ c)", "relative_intensity": 0, "raman_active": false, "kinetic_energy": "S 87%", "motion": "bends SbS₄ groups"}, {"frequency_cm-1": 182, "symmetry": "B3g", "relative_intensity": null, "raman_active": true, "kinetic_energy": "S 83%, Sb 16%", "motion": "bends SbS₄ groups"}, {"frequency_cm-1": 188, "symmetry": "B2g", "relative_intensity": null, "raman_active": true, "kinetic_energy": "S 87%", "motion": "bends SbS₄ groups"}, {"frequency_cm-1": 194, "symmetry": "B1g", "relative_intensity": null, "raman_active": true, "kinetic_energy": "S 88%", "motion": "bends SbS₄ groups"}, {"frequency_cm-1": 365, "symmetry": "Ag", "relative_intensity": null, "raman_active": true, "kinetic_energy": "S 90%", "motion": "stretches Sb–S"}, {"frequency_cm-1": 365, "symmetry": "B3u (∥ a)", "relative_intensity": 32, "raman_active": false, "kinetic_energy": "S 91%", "motion": "stretches Sb–S"}, {"frequency_cm-1": 366, "symmetry": "B2g", "relative_intensity": null, "raman_active": true, "kinetic_energy": "S 95%", "motion": "stretches Sb–S"}, {"frequency_cm-1": 366, "symmetry": "B1u (∥ c)", "relative_intensity": 7, "raman_active": false, "kinetic_energy": "S 96%", "motion": "stretches Sb–S"}, {"frequency_cm-1": 373, "symmetry": "B3u (∥ a)", "relative_intensity": 41, "raman_active": false, "kinetic_energy": "S 85%, Sb 15%", "motion": "stretches Sb–S"}, {"frequency_cm-1": 374, "symmetry": "Ag", "relative_intensity": null, "raman_active": true, "kinetic_energy": "S 85%", "motion": "stretches Sb–S"}, {"frequency_cm-1": 374, "symmetry": "B1u (∥ c)", "relative_intensity": 31, "raman_active": false, "kinetic_energy": "S 76%, Sb 24%", "motion": "stretches Sb–S antisymmetrically"}, {"frequency_cm-1": 376, "symmetry": "Ag", "relative_intensity": null, "raman_active": true, "kinetic_energy": "S 76%, Sb 24%", "motion": "stretches Sb–S antisymmetrically"}, {"frequency_cm-1": 377, "symmetry": "B1u (∥ c)", "relative_intensity": 59, "raman_active": false, "kinetic_energy": "S 80%, Sb 20%", "motion": "stretches Sb–S antisymmetrically"}, {"frequency_cm-1": 378, "symmetry": "B2g", "relative_intensity": null, "raman_active": true, "kinetic_energy": "S 81%, Sb 18%", "motion": "stretches Sb–S antisymmetrically"}, {"frequency_cm-1": 380, "symmetry": "B2u (∥ b)", "relative_intensity": 100, "raman_active": false, "kinetic_energy": "S 74%, Sb 26%", "motion": "stretches Sb–S antisymmetrically"}, {"frequency_cm-1": 380, "symmetry": "Au", "relative_intensity": null, "raman_active": false, "kinetic_energy": "S 74%, Sb 26%", "motion": "stretches Sb–S antisymmetrically"}, {"frequency_cm-1": 383, "symmetry": "B3u (∥ a)", "relative_intensity": 21, "raman_active": false, "kinetic_energy": "S 76%, Sb 24%", "motion": "stretches Sb–S antisymmetrically"}, {"frequency_cm-1": 386, "symmetry": "B2g", "relative_intensity": null, "raman_active": true, "kinetic_energy": "S 76%, Sb 24%", "motion": "stretches Sb–S antisymmetrically"}, {"frequency_cm-1": 388, "symmetry": "B3g", "relative_intensity": null, "raman_active": true, "kinetic_energy": "S 75%, Sb 25%", "motion": "stretches Sb–S antisymmetrically"}, {"frequency_cm-1": 394, "symmetry": "B1g", "relative_intensity": null, "raman_active": true, "kinetic_energy": "S 74%, Sb 26%", "motion": "stretches Sb–S antisymmetrically"}]}, "structure": {"cell": {"a": 9.886, "b": 11.59, "c": 9.983}, "sites": [["Cs", "4c", 0.1503, 0.25, 0.0889], ["Cs", "8d", 0.0461, 0.5403, 0.2973], ["Sb", "4c", 0.2253, 0.25, 0.5208], ["S", "4c", 0.0081, 0.25, 0.4247], ["S", "4c", 0.2026, 0.25, 0.7541], ["S", "8d", 0.1606, 0.5823, 0.9572]], "relaxed_in": "r²SCAN+rVV10", "starting_structure": "a measured one from the Crystallography Open Database"}, "ground_state": {"method": "r²SCAN+rVV10", "program": "dft", "energy_above_hull_meV_per_atom": 0, "magnetic_order": "none"}, "notes_on_the_results": {"notes": ["The Born charges, as means over directions and each element's atoms, are 1.29 for Cs, 2.75 for Sb and −1.66 for S. A line's dipole needn't follow from the mean Born charges, since their principal values run from −2.41 to −1.20 for S.", "The remaining notes are on the crystal's structure and ground state.", "Learned potentials relaxed some other structures of this formula and put them higher, and DFT didn't calculate them, so one may still be lower."]}, "run_times": {"this_property": ["r²SCAN+rVV10 finite-difference Γ-point phonons with their ground state (32 atoms, 3×3×3 k-mesh): 7.0 min on 16 vCPUs (Intel Xeon).", "r²SCAN DFPT permittivity and Born charges with their ground state (32 atoms, 3×3×3 k-mesh, further k-points of its own for the field's response): 44 s on 16 vCPUs (AMD EPYC).", "Together these used 2.0 vCPU-hours."]}}